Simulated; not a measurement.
{"formula": "CaMgPd", "space_group": "Pnma", "property": "optical response and colour of a metal", "method": {"name": "r²SCAN", "program": "dft", "known_error": "In our tests on 21 metals, its reflectance near 633 nm missed the measured one by 4 percentage points in the median, but by 19 to 28 in copper, TiN and AuAl₂, and in an earlier test by 38 in VN."}, "notes": ["The spectrum is that of independent particles, without local fields or spin–orbit coupling. The free electrons' damping isn't calculated, but taken as 0.1 eV. The transitions between bands are smeared by 0.1 eV, and their lifetimes, which would smooth peaks and dips, are left out.", "A reflectance is a flat surface's at normal incidence, and the colour is that of its mirror reflection in daylight. They and ε are means over polarisations. The film is free-standing and has that mean ε, and the sunlight is AM1.5G. The sphere is far smaller than the wavelength, and a value for a range is a mean over photon energy.", "The lowest plasmon is taken as the first energy at which ε₁ rises through zero with an ε₂ under 2, or under 5 if that zero is sharp. The strongest peak of energy loss can lie far higher."], "structure": {"cell": {"a": 7.339, "b": 4.309, "c": 8.48}, "sites": [["Ca", "4c", 0.0304, 0.25, 0.1758], ["Mg", "4c", 0.139, 0.25, 0.5615], ["Pd", "4c", 0.2709, 0.25, 0.8751]], "relaxed_in": "r²SCAN", "starting_structure": "a calculated one from the Materials Project"}, "values": {"unscreened_plasma_energy_of_free_electrons_eV": 4.57, "least_unscreened_plasma_energy_over_polarisations_eV": 4.21, "polarisation_of_plasmon_and_onset": "along b", "lowest_plasmon_eV": 7.3, "interband_onset_eV": null, "reflectance_percent": {"450 nm": 56, "550 nm": 69, "633 nm": 74, "650 nm": 74}, "permittivity_at_633_nm": {"ε1": -14, "ε2": 11}, "interband_ε2": {"0.5 eV": 71, "0.75 eV": 53, "1 eV": 33, "1.25 eV": 24, "1.5 eV": 22, "2 eV": 10, "3 eV": 5.9, "5 eV": 2.6}, "plasmonic_quality_−ε1/ε2_at_633_nm": 1.2, "colour_CIELAB": {"L*": 87, "a*": -1, "b*": 11, "C*": 11}, "sunlight_absorbed_by_an_opaque_piece_percent": 30, "daylight_through_a_10_nm_film_percent": 40, "width_of_hyperbolic_range_eV": 0.0, "absorption_of_a_small_sphere_in_water_um2_per_um3": {"400 to 700 nm": 31, "700 to 1350 nm": 4.6}, "mean_interband_ε2_from_800_to_2500_nm": 38}, "ground_state": {"method": "r²SCAN", "program": "dft", "energy_above_hull_meV_per_atom": 0, "magnetic_order": "none"}, "notes_on_the_results": {"notes": ["The free electrons' plasma energy is 4.57 eV (4.6 along a, 4.9 along b and 4.2 along c). The plasmon is given for light polarised along b, where the crystal conducts best. With the transitions between bands, the lowest plasmon lies at 7.30 eV, where that polarisation's ε₁ rises through zero and ε₂, with the free electrons' part, is 1.8. By axis, the lowest plasmons are: none under 8 eV along a, 7.30 eV along b and none under 8 eV along c.", "For light polarised along b, the ε₂ of the transitions between bands is already over 1 at 0.3 eV, the lowest energy that is looked at, so no onset is given. A clear window, in which it stays under 1 just above the plasmon, is looked for only where the plasmon lies under 5 eV.", "At 633 nm, depending on the polarisation, it reflects 72% along a, 75% along b and 74% along c, a contrast of 3 points.", "Between 0.5 and 5 eV, a small sphere of it in water absorbs with its most prominent peak at 4.88 eV, where its cross-section for each volume is 149 μm² per μm³ and ε is −2.4 + 2.8i for the polarisation that absorbs most. The sphere's plasmon needs ε₁ near −3.5 and a small ε₂.", "From 7.30 eV to 7.54 eV, ε₁ is negative for one polarisation and positive for another. But to count as hyperbolic it has to be larger in size than ε₂ in both, and no such range is 0.05 eV wide. Within that stretch it comes nearest at 7.44 eV, where ε is −0.32 + 1.7i along a, 0.09 + 2.0i along b and −0.53 + 1.7i along c."]}, "run_times": {"this_property": ["r²SCAN single point with independent-particle optics (12 atoms, 224 k-points, 116 empty bands): 33 min on 4 vCPUs (AMD EPYC)."]}}